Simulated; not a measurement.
{"formula": "SmErIn2Se4", "space_group": "P2/m", "property": "refractive index and optical absorption", "method": {"name": "r²SCAN+rVV10 by independent particles, moved to HSE06's gap, without excitons, local fields, phonons or spin–orbit coupling", "program": "our DFT code", "known_error": "We have no test with 4f electrons held in the core, and in our tests on 54 other crystals with direct gaps over 1.2 eV, it missed the refractive index measured below the gap by 3% on average."}, "notes": ["The 4f electrons of Sm and Er are held in the core, so every transition from or to them is missing, and the real crystal can absorb light below these onsets.", "Spin–orbit coupling, which is left out, may lower the onsets.", "The onsets share the error of HSE06's gap. In our tests on six semiconductors with 4f electrons in the core, HSE06's gap was narrower than the measured one, mostly an edge of absorption, by 0.35 eV on average and by up to 0.6.", "Coordinates of k are in the reciprocal axes of the conventional cell.", "The remaining notes are on the crystal's structure and ground state.", "Sm and Er are calculated as trivalent, with their 4f electrons held in the core, so those moments and levels are left out. Their PAW files are pslibrary's, regenerated with an added f projector that was set by agreement with VASP.", "Sm's empty 4f level may really lie below the conduction band, and narrow the gap."], "caution": "Some of these results are doubtful; see the notes after them.", "values": {"refractive_index_at_long_wavelengths": 2.92, "electronic_permittivity": 8.52, "refractive_index_at_589_nm": 3.37, "refractive_index_at_589_nm_by_polarisation": {"along b": 3.23, "along a": 3.25, "perpendicular to the ab plane": 3.6}, "birefringence_at_long_wavelengths": 0.17, "birefringence_at_589_nm": 0.368, "abbe_number": null, "onset_of_direct_absorption_at_1_per_μm_eV": 2.11, "onset_above_band_gap_eV": 1.13, "onset_of_direct_absorption_at_10_per_μm_eV": 2.85, "direct_absorption_at_589_nm_per_μm": 0.99, "efficiency_of_an_ideal_solar_cell_0.5_μm_thick_by_direct_absorption_percent": 8.9}, "structure": {"cell": {"a": 7.139, "b": 4.118, "c": 8.032, "beta": 107.19}, "sites": [["Sm", "1a", 0, 0, 0], ["Er", "1e", 0.5, 0.5, 0], ["In", "1f", 0, 0.5, 0.5], ["In", "1g", 0.5, 0, 0.5], ["Se", "2m", 0.2707, 0, 0.791], ["Se", "2n", 0.2447, 0.5, 0.2128]], "relaxed_in": "r²SCAN+rVV10", "starting_structure": "a calculated one from the Alexandria database"}, "ground_state": {"method": "r²SCAN+rVV10", "program": "our DFT code", "energy_above_hull_meV_per_atom": 55, "magnetic_order_without_4f_moments": "none"}, "notes_on_the_results": {"notes": ["Every transition is moved up by 0.32 eV, which makes the least direct gap 1.14 eV, as in HSE06. The band gap in HSE06 is 0.98 eV, and without phonons nothing is absorbed between the two.", "The transition across r²SCAN+rVV10's least direct gap, at the zone-boundary point k = (0, 0, 0.5), is weak: its Kane energy 2|p|²/m is 0.05 eV, as a mean over polarisations. The first transition at that point whose mean Kane energy is 1 eV or more lies 1.01 eV higher.", "Direct absorption that is under 1 per μm, but can still matter in a thick piece, begins at the least direct gap of 1.14 eV.", "Some polarisation reaches 1 per μm at 2.05 eV, and at 2.21 eV all of them do, a spread of 0.16 eV. The first polarisation lies nearly perpendicular to the ab plane and the last at 4° from a, 79° apart.", "Up to 8 eV, the mean ε₂, smoothed by 0.1 eV, has peaks of 17 at 3.9 eV and 18 at 4.7 eV.", "Light of 589 nm lies above the direct gap, so the index there is the real part of a complex one, which we haven't tested and which can change fast with the wavelength. The mean index rises by 0.3390 from 656 to 486 nm, for an Abbe number of 7.0, which doesn't count, since the crystal absorbs at or near those wavelengths.", "Sunlight (AM1.5G) offers 49.3 mA/cm² above the band gap of 0.98 eV, of which a film 500 nm thick on a mirror, with no reflection at its front, absorbs 14.7 by direct transitions. With only the radiative loss of a perfect absorber with that gap, a film's efficiency would be 8.9%.", "The remaining notes are on the crystal's structure and ground state.", "At its size, the gap in r²SCAN+rVV10 is typically 20 to 40% too narrow, by our tests, and can be under half the real one."]}, "run_times": {"this_property": ["Our DFT code, HSE06 single point with band energies (8 atoms, 72 k-points, bands at 4 k-points): 2.0 min on 16 vCPUs (AMD EPYC).", "Our DFT code, r²SCAN+rVV10 single point with independent-particle optics (8 atoms, 72 k-points, 36-point k-mesh for the optics, 107 bands, k·p interpolation between the k-points): 34 s on 4 vCPUs (AMD EPYC).", "Our DFT code, r²SCAN+rVV10 single point with independent-particle optics (8 atoms, 72 k-points, 1 k-point for the optics, 23 empty bands): 15 s on 4 vCPUs (AMD EPYC).", "Together these used 35 vCPU-minutes."]}}